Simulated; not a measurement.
{"formula": "V5Ge", "space_group": "Cmmm", "property": "plasma frequency and Fermi velocity", "method": {"name": "r²SCAN", "program": "The DFT code and BoltzTraP2 26.3.1", "known_error": "In our tests on 28 metals, its plasma frequencies missed the measured ones by 13% in the median and were mostly too high, most of all in the magnets Fe and FeSn, at 1.7 and 2.6 times the measured."}, "notes": ["BoltzTraP2 interpolated the bands from 4445 irreducible k-points. The sums over the Fermi surface are at 300 K, without spin–orbit coupling. The plasma frequency is Drude's, unscreened. All electrons are taken to have one mean free path λ, which isn't calculated. Correlations that make electrons heavier are left out.", "These are the figures of the magnetic order that is given, and can change much with that order."], "caution": "The crystal's structure or ground state is in some doubt; see the notes after the results.", "structure": {"cell": {"a": 4.254, "b": 8.829, "c": 4.278}, "sites": [["V", "2a", 0, 0, 0], ["V", "4i", 0, 0.3281, 0], ["V", "4j", 0, 0.1721, 0.5], ["Ge", "2c", 0.5, 0, 0.5]], "relaxed_in": "r²SCAN", "starting_structure": "a calculated one from the Alexandria database"}, "values": {"plasma_frequency_eV": 3.01, "rms_fermi_velocity_1e5_m_per_s": 2.32, "resistivity_times_mean_free_path_1e-16_ohm_m2": 13.6, "lowest_plasma_frequency_eV": 2.8, "highest_plasma_frequency_eV": 3.23, "resistivity_times_mean_free_path_along_best_axis_1e-16_ohm_m2": 12.4, "resistivity_times_mean_free_path_along_worst_axis_1e-16_ohm_m2": 14.6}, "ground_state": {"method": "r²SCAN", "program": "dft", "energy_above_hull_meV_per_atom": 91, "magnetic_order": "antiferromagnetic", "kind_of_order_is_decided_in_this_method": false}, "notes_on_the_results": {"notes": ["The plasma frequency is 3.23 eV along b, 2.98 along a and 2.80 along c, with a root mean square of 3.01. On their own k-mesh, these sums have 0.86 states per eV and atom at the Fermi level.", "The resistivity times λ is 12.4 × 10⁻¹⁶ Ω m² along b, 14.0 along a and 14.6 along c, with a harmonic mean of 13.6.", "The remaining notes are on the crystal's structure and ground state.", "Another structure of this formula, one from Alexandria in space group Cmmm too but with its atoms arranged differently, lies 43 meV per atom below the crystal.", "The magnetic order is undecided, since the lowest states are too close to rank with confidence. Only some starts reach its moments, and DFT often gives such a metal moments that the real one lacks, so this one's may not be real."]}, "run_times": {"this_property": ["r²SCAN single point with band energies, 17 runs (12 atoms, 576 k-points, spin-polarised): from 30 s (bands at 98 k-points) to 89 s (bands at 635 k-points) on 16 vCPUs (AMD EPYC), summing to 17 min.", "BoltzTraP2, band interpolation and Boltzmann transport, 4 runs (12 atoms, 20 bands): from 6 s (98 irreducible k-points) to 17 s (1,472 irreducible k-points) on 4 vCPUs (AMD EPYC), summing to 38 s.", "BoltzTraP2, band interpolation and Boltzmann transport (12 atoms, 20 bands, 4,445 irreducible k-points): 1.8 min on 32 vCPUs (AMD EPYC).", "Together these used 5.5 vCPU-hours."]}}